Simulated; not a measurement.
{"formula": "Cd2Si2AsP3", "space_group": "C2", "property": "point defect", "of": {"defect": "C on P's site", "site": ["P", "2b", 0, 0.2861, 0.5]}, "method": {"name": "HSE06 supercell at one k-point, with the atoms held where r²SCAN left them after a search in PBEsol, and corrected for its size", "program": "VASP 6.6.1, with our DFT code for the band gap and the permittivities, and pydefect 0.10.1 for the correction", "known_error": "Only two deep acceptors' levels were checked, which were 0.06 and 0.13 eV deeper than measured."}, "notes": ["Charges from +1 to −1 were calculated, in a supercell of 48 atoms whose images lie 10.5 Å apart. There, at one mean-value k-point, away from Γ, VASP relaxed eleven defect structures with PBEsol, and then, with r²SCAN, the best at each charge that the defect held. A relaxation stops, often at its first step in the second functional, once it is predicted to gain under 4 meV more in the first or 8 meV in the second, and that gain is counted. One that runs out of steps may have up to 50 meV left. The size correction (after Kumagai and Oba) uses a static permittivity of 12.1 to 12.8 by axis. Of two sites it is on the one that is lowest at a charge of −1, by 0.14 eV in PBEsol. Its other charges were started only there, and on another site its levels may differ.", "Only the nearest neighbours are listed, so longer bonds may be left out.", "The remaining notes are on the crystal's structure and ground state.", "The gap in r²SCAN is typically 20 to 30% too narrow, by our tests."], "caution": "Some of these results are doubtful; see the notes after them.", "values": {"host_band_gap_eV": 1.91, "stable_charges": [0, -1], "transition_levels": [{"charges": "0/-1", "above_valence_band_eV": null, "below_conduction_band_eV": null}]}, "structure": {"cell": {"a": 12.007, "b": 5.73, "c": 5.77, "beta": 118.15}, "sites": [["Cd", "4c", 0.1289, 0, 0.8713], ["Si", "4c", 0.1271, 0.4871, 0.3822], ["As", "2a", 0, 0.7016, 0], ["P", "2b", 0, 0.2861, 0.5], ["P", "4c", 0.2497, 0.2394, 0.2969]], "relaxed_in": "r²SCAN", "starting_structure": "a calculated one from the Open Quantum Materials Database"}, "ground_state": {"method": "r²SCAN", "program": "our DFT code", "energy_above_hull_meV_per_atom": 3, "magnetic_order": "none"}, "notes_on_the_results": {"notes": ["VASP then ran HSE06 on two of the defect's structures and on the perfect cell, with the atoms held. Those are the states that were stable in r²SCAN or might become so, and the hybrid hasn't tested any other charge. The valence-band top is the perfect cell's highest level, moved by r²SCAN's step from its k-point to the true top, and the gap of 1.9 eV is HSE06's by our DFT code.", "A carrier is widely spread in the hybrid. In so small a cell its exchange with itself and the size correction then make its level too deep, so that isn't settled. In our tests such acceptors came out 0.15 to 0.35 eV deeper than measured.", "As the Fermi level rises through the gap, the defect's charge goes from 0 to −1. (0/−1) isn't settled, and came out 0.13 eV above the valence-band top and 1.78 eV below the conduction-band bottom. No positive state was found to be stable in the gap.", "Counting from the valence-band top, the study from r²SCAN's energies, in the same gap, has (0/−1) shallow, about 0.028 eV from the valence-band top by a hydrogen-like model.", "At a charge of −1, it has 2 Si at 1.84 Å and 2 Cd at 2.30 Å, where P had 2 Si at 2.26 Å and 2 Cd at 2.56 Å. At a charge of 0, with one unpaired electron and 50% of the atoms' spin on two As and five P, it has 2 Si at 1.83 Å and 2 Cd at 2.30 Å, where P had 2 Si at 2.26 Å and 2 Cd at 2.56 Å.", "At a charge of 0 a carrier has a wide orbital, which in so small a cell gains up to 0.12 eV too much by exchange with itself, so it may be bound that much less."]}, "run_times": {"this_property": ["Our DFT code, r²SCAN single point (8 atoms, 60 k-points): 8 s on 4 vCPUs (AMD EPYC).", "Our DFT code, HSE06 single point with band energies (8 atoms, 60 k-points, bands at 5 k-points): 96 s on 16 vCPUs (AMD EPYC).", "Our DFT code, r²SCAN single point with band energies (8 atoms, 5×5×5 k-mesh, bands at 4 k-points): 11 s on 4 vCPUs (AMD EPYC).", "Our DFT code, r²SCAN DFPT Γ-point phonons, permittivity and Born charges with their ground state (8 atoms, 96 k-points, further k-points of its own for the field's response): 45 s on 16 vCPUs (AMD EPYC).", "pydefect, finite-size charge corrections, 11 runs: 2 to 3 s each on 4 vCPUs, summing to 23 s.", "Its runs, timed or not, include those on the perfect crystal, and the semilocal search for the defect's structures."]}}